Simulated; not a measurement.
{"formula": "MgMnSbO6", "space_group": "P-31c", "property": "relaxed structure and formation energy", "method": {"name": "r²SCAN+U (U = 1.7 eV on Mn)", "program": "dft", "known_error": "On oxides and halides with a U in our tests, it missed measured formation enthalpies by 0.03 eV per atom and volumes by 1% on average. Its competing phases and elements may have used one too. Put on one zero, their energies agreed within 0.13 meV per atom in nine of ten, but about one magnetic run in fifty ended in another state."}, "notes": ["A learned potential took the relaxation's first steps, and DFT finished it. No distortion of lower symmetry was looked for, except any that an order of spins or orbitals brings, so the crystal may be unstable against one.", "The values with spin–orbit coupling rest on a further run, with no atom moved and the spins started along c. All the others leave it out.", "The hull is built from a list of measured and predicted phases of these elements, in the same method. Most of those were relaxed by a learned potential and then loosely by DFT, which in a few left the potential's cell as it was.", "The energies of the metals with a U, and of O₂, F₂ and Cl₂, each have a shift that is fitted to measured formation enthalpies.", "The states at the Fermi level are averaged over about 0.1 eV.", "The formation energy is relative to hcp Mg, Mn's fitted energy, rhombohedral Sb and O₂'s fitted energy.", "Our list of phases has no other structure of this formula, so none was compared.", "r²SCAN+U can choose the wrong magnetic order, or give one to a crystal that really has none."], "caution": "Some of these results are doubtful; see the notes after them.", "structure": {"cell": {"a": 5.049, "c": 8.756}, "sites": [["Mg", "2b", 0, 0, 0], ["Mn", "2c", "1/3", "2/3", 0.25], ["Sb", "2d", "2/3", "1/3", 0.25], ["O", "12i", 0.0133, 0.3585, 0.1319]], "relaxed_in": "r²SCAN+U (U = 1.7 eV on Mn)", "before_relaxation": {"source": "a calculated one from the Alexandria database", "space_group": "P-31c", "cell": {"a": 5.126, "c": 8.89}, "sites": [["Mg", "2b", 0, 0, 0], ["Mn", "2c", "1/3", "2/3", 0.25], ["Sb", "2d", "2/3", "1/3", 0.25], ["O", "12i", 0.0118, 0.3571, 0.1317]]}}, "values": {"formation_energy_eV_per_atom": -1.848, "energy_above_hull_meV_per_atom": 150, "band_gap_eV": 0.0, "states_at_fermi_level_per_eV_per_atom": 0.48, "unenhanced_sommerfeld_coefficient_mJ_per_K2_per_mol_of_atoms": 1.12, "density_g_per_cm3": 5.1, "volume_Å3_per_atom": 10.74, "magnetic_order": "ferromagnetic", "kind_of_order_is_decided_in_this_method": true, "net_moment_μB_per_formula_unit": 2.0, "formation_energy_with_spin_orbit_eV_per_atom": -1.844, "band_gap_with_spin_orbit_eV": 0.0, "states_at_fermi_level_with_spin_orbit_per_eV_per_atom": 0.48, "dimensions_of_bonding": 3, "is_polar": false, "nearest_neighbours_Å": {"Mn–O": 1.89, "Sb–O": 1.98, "Mg–O": 2.12}, "neighbours": {"Mg": "6 O at 2.12 Å [MgO₆ octahedron, angles 87 to 93°]", "Mn": "6 O at 1.89 Å [MnO₆ octahedron, angles 85 to 93°]", "Sb": "6 O at 1.98 Å [SbO₆ octahedron, angles 80 to 95°]", "O": "1 Mn at 1.89 Å, 1 Sb at 1.98 Å and 1 Mg at 2.12 Å"}, "shortest_distances_of_other_pairs_Å": {"Mn–Sb": 2.92, "Mg–Mn": 3.65, "Mg–Sb": 3.65}, "lowest_mixture_of_other_formulas": [{"formula": "MgSb2O6", "space_group": "P4_2/mnm", "share_of_atoms": 0.5, "formation_energy_eV_per_atom": -2.053, "structure_is_from": "the Materials Project"}, {"formula": "Mg2Mn3O8", "space_group": "R-3m", "share_of_atoms": 0.361, "formation_energy_eV_per_atom": -2.27, "structure_is_by_analogy": true}, {"formula": "MnO2", "space_group": "P4_2/mnm", "share_of_atoms": 0.083, "formation_energy_eV_per_atom": -1.836, "structure_is_from": "the Materials Project"}, {"formula": "O2", "share_of_atoms": 0.056}], "energy_above_that_mixture_meV_per_atom": 150}, "notes_on_the_results": {"notes": ["Through its 6 O, Mg shares corners with 6 Mn and 6 Sb. Through its 6 O, Mn shares edges with 3 Sb, and corners with 6 Mg. Through its 6 O, Sb shares edges with 3 Mn, and corners with 6 Mg.", "Occupations of the d shells' natural orbitals, out of 1 for each spin, with U = 1.7 eV on Mn: Mn, majority 0.98 × 2, 0.96, 0.50 × 2 and minority 0.33 × 2, 0.12 × 3.", "The electrons with a U may settle in several states, and this is the lowest that a search found in this cell.", "The crystal comes out as a metal with its U, which suits insulators: a U favours moments, and an order of charges or orbitals that would open a gap can be missed."]}, "run_times": {"relaxation_and_ground_state": ["The learned potential PET-OMat, first guess at the structure, which DFT may not use (18 atoms): 10 s on 4 vCPUs (Intel Xeon).", "r²SCAN+U single point, 16 runs (18 atoms): from 6 s (48 k-points, spin-polarised, light settings) to 34 s (150 k-points, spin-polarised, light settings) on 4 vCPUs (AMD EPYC), summing to 5.0 min.", "r²SCAN+U single point, 15 runs (spin-polarised): from 8 s (18 atoms, 196 k-points, light settings) to 45 s (36 atoms, 300 k-points) on 16 vCPUs (AMD EPYC), summing to 4.8 min.", "r²SCAN+U search for the lowest filling of the orbitals, 2 runs (18 atoms, 18 k-points, spin-polarised, light settings): 9 to 12 s each on 4 vCPUs (AMD EPYC).", "r²SCAN+U relaxation, 2 runs (spin-polarised): 25 s (18 atoms, 320 k-points, 6 steps) and 38 s (36 atoms, 147 k-points, 7 steps) on 16 vCPUs (AMD EPYC).", "r²SCAN+U single point with band energies, 3 runs (18 atoms, 600 k-points, spin-polarised): from 18 s (bands at 25 k-points) to 34 s (bands at 151 k-points) on 16 vCPUs (AMD EPYC), summing to 71 s.", "r²SCAN+U single point with density of states (18 atoms, 144 k-points, 1,152-point k-mesh for the density of states, spin-polarised): 19 s on 16 vCPUs (AMD EPYC).", "r²SCAN+U+SOC single point with density of states (18 atoms, 144 k-points, 1,152-point k-mesh for the density of states): 2.9 min on 16 vCPUs (AMD EPYC).", "Together these used 3.1 vCPU-hours."]}}